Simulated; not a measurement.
{"formula": "Ti4Ta2C5", "space_group": "C2/m", "property": "surface energy and work function", "of": {"face": "(1 3 1)", "termination": "Ti4Ta2C5, with Ti4Ta2C5 at 2.19 Å beneath it as cut"}, "method": {"name": "r²SCAN on a slab", "program": "dft", "known_error": "In our r²SCAN tests, work functions were 0.2 eV too low on average and up to 0.7 (37 faces of 16 crystals), and five elements' mean surface energies within 21% of measurement; compounds' are untested."}, "notes": ["The surface stress is rough: in our test on one face of a metal, it went from 0.8 to 1.9 N/m with the mesh and the thickness.", "The cut breaks 20.9 Ti–Ta (3.01 to 3.29 Å), 17.4 Ti–Ti (2.99 to 3.31 Å), 10.4 Ti–C (2.08 to 2.23 Å), 7.0 Ta–C (2.20 to 2.21 Å) and 3.5 Ta–Ta (3.09 to 3.10 Å) bonds per nm², for the two new faces together.", "The slab is bare and stoichiometric. A learned potential (PET-OMat) chose its cut and starting positions, from which r²SCAN relaxed it. A reconstruction may have been missed, and no other thickness was tried.", "The values leave out spin–orbit coupling."], "structure": {"cell": {"a": 5.374, "b": 9.313, "c": 5.345, "beta": 109.67}, "sites": [["Ti", "8j", 0.239, 0.1778, 0.247], ["Ta", "4i", 0.236, 0, 0.7651], ["C", "2a", 0, 0, 0], ["C", "4g", 0, 0.3323, 0], ["C", "4h", 0, 0.1684, 0.5]], "relaxed_in": "r²SCAN", "starting_structure": "a calculated one, made by putting other elements into a structure from the Materials Project or the Crystallography Open Database and relaxing it with the learned potential PET-OMat", "slab": {"atoms": 55, "thickness_A": 10.9, "surface_cell": {"a": 6.91, "b": 8.76, "gamma": 108.2}}}, "values": {"surface_energy_J_per_m2": 2.12, "work_function_eV": 3.86, "tensile_surface_stress_averaged_over_directions_N_per_m": 3.7, "outer_atoms_move_out_from_slab_middle_A": {"Ti": {"least": -0.12, "greatest": -0.01}, "C": 0.05, "Ta": -0.12}}, "ground_state": {"method": "r²SCAN", "program": "dft", "energy_above_hull_meV_per_atom": 0, "magnetic_order": "none"}, "run_times": {"this_property": ["The learned potential PET-OMat, first guess at the structure, which DFT may not use (11 atoms): 7 s on 4 vCPUs (Intel Xeon).", "The learned potential PET-OMat, screening and relaxations of candidate slabs, 3 runs (at most 112 atoms): from 42 s (1 face) to 3.1 min (17 faces) on 16 vCPUs, summing to 5.1 min.", "r²SCAN relaxation in a fixed cell, 2 runs (55 atoms, cell with vacuum, 6 steps): 4 s (24 k-points) and 5 s (30 k-points) on one H100 GPU.", "r²SCAN single point, 4 runs: from 3 s (11 atoms, 1,620 k-points) to 4 s (55 atoms, 56 k-points, cell with vacuum) on one H100 GPU, summing to 15 s.", "r²SCAN relaxation in a fixed cell (33 atoms, 49 k-points, cell with vacuum, 5 steps): 42 s on 16 vCPUs (AMD EPYC).", "r²SCAN single point, 2 runs: 19 s (11 atoms, 1,573 k-points) and 55 s (33 atoms, 121 k-points, cell with vacuum) on 16 vCPUs (AMD EPYC).", "Together these used 1.9 vCPU-hours and 24 s of an H100.", "These runs were for 3 cuts of its faces together."]}}